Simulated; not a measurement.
{"fragment": "SiH(CH3)3", "formula": "SiC3H10", "covered_by": "acac*, 4 in the cell, or 2.5 a nm²", "abbreviations": {"acac": "acetylacetonate, C5H7O2"}, "face": "Ru(0001)", "about": "Part of a network of reactions for the thermal atomic layer deposition of Ru on itself. The slab was cut from the crystal at rev-vdW-DF2's lattice (a = 2.711, c = 4.276 Å), and is 6.4 Å thick, with its lowest 50% of atoms held. In rev-vdW-DF2's tests of this slab with Cl, CO and an adatom, a finer k-mesh than the energies' moved an energy of adsorption by up to 0.01 eV (0.5%), a wider cell (where the site was the same) by 0.01 eV (0.6%), and more held layers by 0.07 eV (3.3%), where the percentages are of those energies' mean size.", "method": "Plane-wave PAW DFT in our DFT code. rev-vdW-DF2 made the structures and vibrations, from starts that learned potentials proposed, and r²SCAN+rVV10, optB88-vdW and RPBE are single points on those structures. optB88-vdW is close kin to rev-vdW-DF2, so their agreement shows little. RPBE has no dispersion, so it binds large fragments too weakly, to the slab and to each other. A star marks what is adsorbed. Energies are electronic, with no zero-point energy unless they say so. PET-MAD ran with D3 dispersion. The slab is Ru100, with its lowest 50 atoms held, in a cell of 1.59 nm² by 27.5 Å, with a dipole correction. Its k-mesh is 2×2 shifted for structures and 3×3 shifted for energies, which are extrapolated from a Gaussian smearing of 0.2 eV. Each energy had a search for lower electronic states. rev-vdW-DF2's also tested for a magnet, and the other methods have spin only where it found one. In a bond or a structure the slab's atoms are marked (s) and the layer's (l), and z is from the slab's highest atom under the layer alone. Atoms count as bonded within 1.22 times the sum of their covalent radii plus 0.1 Å, and hollows of different stacking aren't told apart. Wavenumbers are with the slab held still, so by the reduced mass the stretch of a bond to one of its atoms is too low, by up to about half where that atom is much the lighter. The layer is held still too, so the stretch of a heavy atom's bond to one of its light atoms can be several times too low. The layer's copies are spectators, and whatever the equation names is added to them. Every structure has that same count, which stay whole on the slab but are arranged anew, and its energy is taken against the layer alone, as its own search arranged it, which needn't be the lowest way. What is added can squeeze the spectators into the rest of a small cell, which can cost more than on a wide face at this coverage. Only a metal atom that is added, bare or in a complex, may bond to spectators, and not if one of its ligands is their like. Any other bond to one counts as another species, and so as another step. Whether such a layer would form, or last at a process's temperature, isn't tested here.", "the_layer_alone_in_rev-vdW-DF2": {"copies_by_their_bonds": {"C to 1 Ru (×2); O to 1 Ru (×2)": 2, "C to 1 Ru (×3); O to 1 Ru; O to 2 Ru": 1, "C to 1 Ru; H to 1 Ru (×2); O to 1 Ru (×2)": 1}}, "known_errors": ["Against 9 binding energies of H, O and small molecules on Ru, Rh and Ir, derived from measurements, the mean absolute error was 0.33 eV (29% of the mean size) in rev-vdW-DF2, 0.49 (43%) in r²SCAN+rVV10, 0.33 (29%) in optB88-vdW and 0.29 (25%) in RPBE. In rev-vdW-DF2, all of them were too strong. RPBE's error is mostly that of NH₃ and two alkanes, which it binds too weakly or not at all. In rev-vdW-DF2, 7 differences between them of over 0.2 eV (0.61 on average) were 25% off, and 100% had the right sign. So rev-vdW-DF2 missed our pass mark (0.2 eV and 25%, with differences under 50% off and 85% right in sign). Trends between faces are barely tested. No measured case had a halogen, a precursor or a large ligand, or was on Mo or a compound.", "That check is of clean faces. Among spectators only two values were checked, water's binding among O on Ru and CO's barrier to burning among O on Rh (with 0.44 of a layer, against the measured 0.5), and the mean absolute error was 0.18 eV (20% of the mean size) in rev-vdW-DF2, 0.33 (37%) in r²SCAN+rVV10, 0.18 (21%) in optB88-vdW and 0.27 (30%) in RPBE. These are too few for a pass.", "A lower arrangement may exist. A fragment that is no step's reactant has seldom had such a start.", "Of 161 random states and tops on covered faces, a search twice as long from another seed found one lower by over 0.1 eV for 29 (18%), by 1.12 eV at most, and only a higher one for 25. It found one for 1 of the 2 that had none.", "In 14 random cases with no spin in the narrower cells, VASP's r²SCAN+rVV10 gave the saddles' heights over their two ends within 0.008 eV of this program's on average (1.0% of their mean size), and 0.04 eV at worst."], "search": "The learned potential PET-MAD relaxed 56 starts, and then 32 changes to the lowest. The starts brought the free molecule down onto the layer or into a hole in it, or took its poses from the clean face, so a lower form may lie behind a barrier. Some were set aside, as a spectator broke up (1 start). Another learned potential relaxed the lowest again. DFT relaxed 4 of the proposed structures.", "reaction": "SiH(CH3)3(g) → SiH(CH3)3*", "its_energy_eV": {"covered": {"rev-vdW-DF2": -0.45, "r²SCAN+rVV10": -0.45, "optB88-vdW": -0.66, "RPBE": 0.08, "range": "0.74 eV, 180% of their mean size (0.21 eV without RPBE)", "signs": "differ, but only by RPBE's"}, "clean": {"rev-vdW-DF2": -0.42, "r²SCAN+rVV10": -0.57, "optB88-vdW": -0.51, "RPBE": 0.35}}, "rise_from_the_clean_face_eV": {"rev-vdW-DF2": -0.03, "r²SCAN+rVV10": 0.12, "optB88-vdW": -0.15, "RPBE": -0.28, "range": "0.40 eV, 276% of their mean size (0.27 eV without RPBE)", "signs": "differ"}, "in_rev-vdW-DF2": {"bonded": "it lies clear of the slab", "bonded_on_the_clean_face": "no bond to the slab", "bonds_to_the_slab_Å": "none, and the nearest contact is 4.41 Å", "own_bonds_Å": {"C1–Si5": 1.88, "Si5–H6": 1.5, "Si5–C7": 1.88, "Si5–C11": 1.88}, "bader_charge_e": 0.0, "bader_charges_e": {"C1": -0.71, "Si5": 2.75, "C7": -0.71, "C11": -0.72}, "work_function_eV": {"the_layer_alone": 3.63, "with_it": 3.86}, "wavenumbers_cm-1": "21 34 51 53 67 88 195 200 212 231 236 241 605 607 610 664 691 695 827 833 857 889 890 1230 1234 1242 1405 1406 1416 1422 1427 1429 2105 2928 2928 2929 3000 3003 3006 3006 3008 3011", "to_the_nearest_spectators_Å": ["H12–O(l) 2.39", "H8–O(l) 2.43", "H2–O(l) 2.57"], "structure_Å": "C1 0.00 0.00 5.51; H2 -0.04 0.08 4.41; H3 -0.79 0.65 5.93; H4 0.97 0.40 5.86; Si5 -0.24 -1.80 6.01; H6 -0.24 -1.90 7.51; C7 1.19 -2.82 5.35; H8 1.26 -2.73 4.26; H9 1.07 -3.89 5.60; H10 2.14 -2.49 5.79; C11 -1.90 -2.40 5.35; H12 -1.98 -2.18 4.28; H13 -2.73 -1.90 5.87; H14 -2.02 -3.49 5.50; O(l) -1.77 -2.42 1.91; O(l) 1.31 -2.26 1.88; O(l) -0.52 0.37 1.91"}, "notes": ["Some of the clean face's values are from a cell of another width."], "doubts": ["Some of these results are doubtful; see the notes after them."], "notes_on_the_results": {"doubts": ["On PET-MAD 32 of 112 starts of SiH(CH3)3* on the clean face broke up, so it may split as it lands. Its state is only the lowest that stayed whole."]}, "run_times": ["a search for a fragment's layers with the learned potential PET-MAD (226 atoms): 8,138 s on 16 vCPUs (AMD EPYC).", "anneals by molecular dynamics, and relaxations with a learned potential, and not DFT (156 atoms): 108 s on one shared H100.", "relaxations with a learned potential, and not DFT, 2 runs (156 to 170 atoms): 3 s each on one shared H100.", "rev-vdW-DF2 relaxation of a slab in our DFT code, 8 runs (156 to 170 atoms): 301 to 1,292 s each on 16 vCPUs (AMD EPYC, Intel Xeon).", "a run of our DFT code that needed more memory, 2 runs (156 to 170 atoms): 382 to 514 s each on 16 vCPUs (AMD EPYC).", "rev-vdW-DF2 single point on a slab in our DFT code, with a search for lower electronic states, 2 runs (156 to 170 atoms): 435 to 546 s each on 32 vCPUs (AMD EPYC).", "a search for a fragment's poses with the learned potential PET-MAD (114 atoms): 899 s on 16 vCPUs (Intel Xeon).", "a search for a fragment's poses among spectators with the learned potential PET-MAD (170 atoms): 1,501 s on 16 vCPUs (Intel Xeon).", "r²SCAN+rVV10 single point on a slab in our DFT code, with a search for lower electronic states, 2 runs (156 to 170 atoms): 496 to 544 s each on 16 vCPUs (AMD EPYC).", "optB88-vdW single point on a slab in our DFT code, with a search for lower electronic states, 2 runs (156 to 170 atoms): 148 to 219 s each on 16 vCPUs (AMD EPYC).", "RPBE single point on a slab in our DFT code, with a search for lower electronic states, 2 runs (156 to 170 atoms): 151 to 342 s each on 16 vCPUs (AMD EPYC, Intel Xeon).", "rev-vdW-DF2 single point on a slab in our DFT code, with a search for lower electronic states (156 atoms): 129 s on 16 vCPUs (AMD EPYC).", "rev-vdW-DF2 force constants of an adsorbate by finite differences in our DFT code, 3 runs (170 atoms): 999 to 3,578 s each on 16 vCPUs (AMD EPYC, Intel Xeon)."]}